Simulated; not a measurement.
{"formula": "Al6C3N2", "space_group": "R-3m", "property": "point defect", "of": {"defect": "N on Al's site", "site": ["Al", "6c", 0, 0, 0.1893]}, "method": {"name": "r²SCAN supercell at one k-point, searched from several starting structures in PBEsol, corrected for its size, and set against HSE06's band edges", "program": "VASP 6.6.1, with our DFT code for the band edges and the permittivity, and pydefect 0.10.1 for the correction", "known_error": "This sort of defect wasn't checked systematically, but donors' levels deeper than 0.1 eV were 0.4 eV from measured ones on average, and anion vacancies' 0.6 eV; formation energies were 0.5 eV off for Schottky and Frenkel pairs, nearly all in halides, and a like calculation of neutral oxygen vacancies was 0.8 eV off; those tests had no host whose gap r²SCAN closes."}, "notes": ["Only the nearest neighbours are listed, so longer bonds may be left out."], "caution": "Some of these results are doubtful; see the notes after them.", "structure": {"cell": {"a": 3.257, "c": 40.257}, "sites": [["Al", "6c", 0, 0, 0.0873], ["Al", "6c", 0, 0, 0.1893], ["Al", "6c", 0, 0, 0.3087], ["C", "3a", 0, 0, 0], ["C", "6c", 0, 0, 0.1349], ["N", "6c", 0, 0, 0.2636]], "relaxed_in": "r²SCAN", "starting_structure": "a measured one from the Crystallography Open Database"}, "values": {"host_band_gap_eV": 0.41, "stable_charges": [1, 0], "further_charges_may_be_stable": true, "transition_levels": [{"charges": "+1/0", "above_valence_band_eV": null, "below_conduction_band_eV": null}], "formation_energy_with_fermi_level_at_valence_band_top_eV": {"+2": 6.14, "+1": 6.11, "0": null}, "formation_energy_with_fermi_level_in_mid_gap_eV": 6.32, "growth_for_these_energies": {"favours_the_defect": "most", "chemical_potentials_from_elements_at_0_K_eV": {"N": -2.88, "Al": -0.39}, "in_equilibrium_with": ["the phases into which the crystal would decompose, in its place", "elemental C", "solid AlN from the Materials Project"]}, "opposite_growth": {"chemical_potentials_from_elements_at_0_K_eV": {"N": -3.26, "Al": 0.0}, "in_equilibrium_with": ["the phases into which the crystal would decompose, in its place", "elemental Al", "solid Al₄C₃ from the Materials Project"], "adds_to_formation_energy_eV": 0.77}, "unpaired_electrons": {"+1": 1}}, "ground_state": {"method": "r²SCAN", "program": "our DFT code", "energy_above_hull_meV_per_atom": 101, "magnetic_order": "none"}, "notes_on_the_results": {"notes": ["Charges from +2 to 0 were calculated, in a supercell of 99 atoms whose images lie 9.8 Å apart. There, at one mean-value k-point, away from Γ, VASP relaxed twelve defect structures with PBEsol, and then, with r²SCAN, the best at each charge that the defect held. A relaxation stops, often at its first step in the second functional, once it is predicted to gain under 4 meV more in the first or 8 meV in the second, and that gain is counted. One that runs out of steps may have up to 50 meV left. The size correction (after Kumagai and Oba) uses a static permittivity of 12.2 to 13.2 by axis, from our DFT code's perturbation theory with r²SCAN. That functional gives this crystal next to no gap, so the permittivity is a rough one, from a coarse k-mesh that avoids the points of high symmetry, and with the response to a field in HSE06. Of three sites it is on the one that is lowest at a charge of +2, by 1.38 and 1.94 eV in PBEsol. Its other charges were started only there, and on another site its levels may differ.", "Aligned by the mean electrostatic potential, HSE06's valence-band top lies 0.47 eV below r²SCAN's, and its conduction-band bottom 0.08 eV below r²SCAN's, whose gap is 0.02 eV with the supercell's settings. Since its bands meet or nearly do, r²SCAN's edges needn't be the same states as HSE06's, so whatever rests on them is rough. Unless it is said below, a deep level stays put while those edges move, so its depth changes by that edge's shift.", "The level (+1/0) isn't given: a further electron may well be held like the one before it, but this method can't show how deeply. It isn't known whether the defect can turn negative.", "At a charge of +1, with one unpaired electron and 66% of the atoms' spin on one N, it has 3 C at 1.50 Å, where Al had 4 C at 1.92 to 2.19 Å (of which 1 C is now 2.80 Å away), and lies 0.4 Å off the site.", "These energies put the crystal 101 meV per atom above its competing phases of other formulas, so it is taken as level with them, which narrows the chemical potentials' range or fixes them.", "Not every starting structure settled in the search for a distortion that traps an electron at a charge of +2, so a lower state at a charge of +1 may have been missed.", "These further numbers aren't settled. By r²SCAN's own states, at +2, +1 and 0, (+1/0) lies 0.63 eV inside the conduction band. At a charge of +1 the search for a trapped electron found one that is bound by 0.64 eV, but its level reached the gap's other edge, where this method can't follow it.", "These numbers aren't settled, and are only for information. With the Fermi level at the valence-band top, the formation energy came out at 6.48 eV or less at a charge of 0. A bound isn't a run's energy, but that of the next charge with a weakly bound carrier added.", "N₂ is taken as no richer than at 1000 K and 1 bar, and all else is at 0 K. No growth is in equilibrium with so unstable a crystal. Its own atoms' chemical potentials are on average 0.10 eV higher than those that are used, and one element's may be several times that, which would shift the formation energies, but not the levels.", "The remaining notes are on the crystal's structure and ground state.", "The ground state's bands, in r²SCAN, touch or overlap only slightly, and that functional can close a real gap."]}, "run_times": {"this_property": ["Our DFT code, r²SCAN single point (11 atoms, 100 k-points): 5 s on 4 vCPUs (AMD EPYC).", "Our DFT code, HSE06 single point (11 atoms, 128 k-points): 14 s on 16 vCPUs (AMD EPYC).", "Our DFT code, r²SCAN single point with band energies (11 atoms, 196 k-points, bands at 4 k-points): 6 s on 4 vCPUs (AMD EPYC).", "Our DFT code, r²SCAN DFPT permittivity and Born charges with their ground state (11 atoms, 100 k-points): 41 s on 16 vCPUs (AMD EPYC).", "Our DFT code, HSE06 DFPT permittivity and Born charges with their ground state (11 atoms, 100 k-points): 31 min on 16 vCPUs (AMD EPYC).", "Our DFT code, r²SCAN DFPT Γ-point phonons with their ground state (11 atoms, 100 k-points): 2.1 min on 16 vCPUs (AMD EPYC).", "pydefect, finite-size charge corrections, 14 runs: 1 to 3 s each on 4 vCPUs (AMD EPYC), summing to 35 s.", "Its runs, timed or not, include those on the perfect crystal, and any on an element, but not those behind its hull of competing phases."]}}